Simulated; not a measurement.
{"formula": "MoBe22", "space_group": "Fd-3m", "property": "plasma frequency and Fermi velocity", "method": {"name": "r²SCAN", "program": "The DFT code and BoltzTraP2 26.3.1", "known_error": "In our tests on 28 metals, its plasma frequencies missed the measured ones by 13% in the median and were mostly too high, most of all in the magnets Fe and FeSn, at 1.7 and 2.6 times the measured."}, "notes": ["BoltzTraP2 interpolated the bands from 145 irreducible k-points. The sums over the Fermi surface are at 300 K, without spin–orbit coupling. The plasma frequency is Drude's, unscreened. All electrons are taken to have one mean free path λ, which isn't calculated. Correlations that make electrons heavier are left out."], "structure": {"origin_choice": 2, "cell": {"a": 11.557}, "sites": [["Mo", "8a", 0.125, 0.125, 0.125], ["Be", "16c", 0, 0, 0], ["Be", "16d", 0.5, 0.5, 0.5], ["Be", "48f", 0.4903, 0.125, 0.125], ["Be", "96g", 0.0597, 0.0597, 0.3241]], "relaxed_in": "r²SCAN", "starting_structure": "a calculated one from the Materials Project"}, "values": {"plasma_frequency_eV": 3.85, "rms_fermi_velocity_1e5_m_per_s": 5.8, "resistivity_times_mean_free_path_1e-16_ohm_m2": 19.8}, "ground_state": {"method": "r²SCAN", "program": "dft", "energy_above_hull_meV_per_atom": 21, "magnetic_order": "none"}, "notes_on_the_results": {"notes": ["On their own k-mesh, these sums have 0.14 states per eV and atom at the Fermi level."]}, "run_times": {"this_property": ["r²SCAN single point with band energies, 7 runs (46 atoms, 5×5×5 k-mesh): from 7 s (bands at 16 k-points) to 28 s (bands at 320 k-points) on 16 vCPUs (AMD EPYC), summing to 2.1 min.", "BoltzTraP2, band interpolation and Boltzmann transport, 4 runs (46 atoms, 6 bands): from 5 s (16 irreducible k-points) to 7 s (29 irreducible k-points) on 4 vCPUs (Intel Xeon), summing to 24 s.", "Together these used 35 vCPU-minutes."]}}